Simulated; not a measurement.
{"material": "amorphous Si₃₄Se₆₆", "family": "infrared chalcogenide glasses", "design": {"base": "Se", "second": "Si", "second_percent": 34, "third": null, "third_percent": 0, "fourth": null, "fourth_percent": 0}, "nominal_atomic_percent": {"Se": 66.0, "Si": 34.0}, "method": "One cell of this glass, which learned potentials quenched from the melt and DFT then relaxed. One cell's values scatter about the glass's. The melts were cooled under a load, which was chosen to bring six trial glasses near their measured densities. So fast a quench leaves more disorder than a real glass has, and the composition may really crystallise or unmix. VASP then calculated the cells in r²SCAN+rVV10 at one k-point, without spin. A cell counts as relaxed if no force is over 0.15 eV/Å. A learned potential proposes how the ions follow a strain or a field, and directions in which it slides are pinned. That can leave one cell's modulus a fifth too high. The moduli are Voigt's averages, an upper bound. Neighbours are counted within 0.4 Å of the sum of their covalent radii but not across four-membered rings, and their means are over the atoms. The mean bond length averages each kind of bond's median. The formation energy is from the elements' crystals and molecules, whose runs had their own cutoff and k-meshes, with no correction. The electrons' responses are plain r²SCAN's. The spectrum is of independent electrons on a finer mesh, with the empty bands raised by HSE06's shift. Tauc's line is fitted where α is 100,000 to 400,000 per cm. The index is at 1550 nm, from that spectrum alone. The index leaves out the defects' absorption, below the Tauc gap or under 0.25 eV in r²SCAN. A nearly gapless cell's index can be a fifth from the others'.", "check_against_measurements": {"summary": "Against measurements on chalcogenide films and glasses, this method's mean error, and its root-mean-square error in a change, were: density 3% low and 4% (32 cases, and 1 with no value); Young's modulus 14% low and 20% (32 cases); index 7% high and 11% (18 cases); dielectric constant κ 4% high and 24% (8 cases, and 2 with no value); Tauc gap 22% low and 29% (27 cases). Over amorphous materials of all sorts, they were 1% high and 2% for 50 bond lengths, and 1% high and 13% for 53 coordination numbers. Between like materials the Tauc gap did no better than predicting no change. There were too few cases to judge dielectric constant κ. No formation energy or thermal conductivity was compared.", "properties": {"density": {"bar": "met", "least_change_taken_as_resolved": "10%"}, "Young's modulus": {"bar": "missed, with an error in a change of 20%, against a bar of 13% and 44% for predicting no change", "least_change_taken_as_resolved": "22%"}, "refractive index": {"bar": "missed, with an error in a change of 11%, against a bar of 3.5% and 22% for predicting no change", "least_change_taken_as_resolved": "13%"}, "mean bond length": {"bar": "missed, with an error in a change of 2.7% among films, against a bar of 2% and 22% for predicting no change", "least_change_taken_as_resolved": "4%"}, "mean coordination number": {"bar": "missed, with an error in a change of 13% (15% among films), against a bar of 10% and 69% for predicting no change", "least_change_taken_as_resolved": "17%"}}, "failed": {"Tauc gap, between like materials": "an error in a change of 29%, against a bar of 9% and 24% for predicting no change"}}, "atoms_in_the_cell": {"Se": 66, "Si": 34}, "density_g_per_cm3": 3.366, "youngs_modulus_gpa": 15.635, "mean_coordination": 2.68, "mean_bond_length_angstrom": 2.298, "formation_energy_ev_per_atom": -0.376, "static_dielectric_constant": 5.921, "refractive_index": 2.154, "tauc_gap_ev": 2.522, "bulk_modulus_gpa": 10.194, "shear_modulus_gpa": 6.282, "electronic_dielectric_constant": 4.681, "hse06_gap_between_levels_at_gamma_ev": 2.547, "failures": [], "structure_from_the_learned_potential": {"cubic_cell_side_angstrom": 14.417, "positions_angstrom": {"Se": [[5.913, 11.727, 11.64], [9.319, 6.534, 7.604], [3.921, 12.751, 2.694], [11.748, 12.105, 5.027], [7.42, 9.123, 5.234], [9.353, 11.384, 12.866], [7.261, 4.596, 3.367], [7.962, 3.373, 9.134], [3.87, 10.282, 4.975], [8.813, 1.205, 2.825], [12.908, 7.865, 7.846], [0.337, 9.566, 5.064], [5.808, 5.466, 6.524], [5.925, 11.243, 13.981], [6.898, 12.876, 4.553], [5.522, 7.92, 2.172], [12.066, 14.167, 8.086], [9.787, 0.959, 13.525], [5.968, 11.66, 7.625], [10.817, 8.645, 4.809], [2.189, 5.742, 13.102], [13.826, 13.453, 14.068], [2.447, 7.252, 6.87], [10.455, 10.751, 8.211], [2.561, 11.651, 13.316], [5.734, 1.166, 7.015], [8.222, 8.0, 14.296], [0.994, 2.329, 11.836], [13.34, 4.701, 14.172], [0.214, 13.94, 3.433], [2.946, 3.12, 5.98], [0.232, 4.899, 7.567], [6.005, 0.385, 0.13], [4.545, 3.976, 0.908], [10.614, 8.092, 10.938], [13.052, 10.236, 2.168], [7.89, 11.028, 2.067], [0.985, 5.606, 3.838], [12.436, 1.93, 1.726], [1.322, 0.802, 8.25], [13.068, 1.961, 11.584], [3.041, 11.326, 9.625], [1.739, 8.048, 10.009], [4.023, 5.184, 9.804], [2.408, 1.005, 0.469], [9.141, 7.75, 2.066], [9.753, 4.283, 0.848], [14.364, 11.595, 7.632], [4.932, 1.46, 3.542], [10.331, 4.353, 11.688], [13.328, 10.248, 10.555], [2.193, 8.847, 1.8], [3.784, 0.241, 11.097], [11.289, 10.464, 13.846], [5.349, 8.524, 8.555], [0.154, 13.29, 10.897], [11.805, 5.324, 5.166], [4.502, 8.379, 12.066], [13.75, 2.456, 5.267], [13.576, 5.666, 10.79], [11.081, 13.141, 1.777], [7.094, 3.42, 12.692], [11.537, 3.47, 8.517], [8.762, 14.148, 7.78], [13.903, 8.342, 13.55], [9.061, 2.969, 5.863]], "Si": [[3.736, 12.417, 11.506], [5.178, 3.701, 3.109], [4.204, 4.758, 5.002], [12.61, 10.064, 4.409], [9.534, 4.219, 7.697], [12.201, 9.163, 12.205], [1.65, 12.472, 2.377], [12.565, 4.103, 12.116], [13.139, 14.169, 1.707], [6.046, 10.94, 5.458], [4.271, 0.364, 1.634], [6.345, 2.655, 0.301], [12.142, 12.036, 7.26], [4.353, 6.549, 7.946], [7.877, 1.829, 7.452], [10.472, 0.858, 1.312], [6.819, 13.579, 6.734], [0.945, 4.069, 5.566], [11.259, 7.101, 6.458], [3.103, 6.729, 11.259], [12.803, 3.963, 6.707], [3.738, 8.497, 3.491], [1.591, 0.585, 10.517], [7.412, 8.968, 2.958], [14.377, 6.229, 12.831], [11.747, 9.234, 9.3], [2.868, 6.62, 4.72], [9.285, 3.189, 13.334], [1.598, 13.294, 0.195], [3.735, 9.187, 10.083], [7.96, 10.308, 14.299], [0.813, 10.286, 2.913], [8.071, 3.131, 1.867], [14.19, 13.609, 8.677]]}}, "structure_relaxed_by_dft": {"cubic_cell_side_angstrom": 14.49, "positions_angstrom": {"Se": [[5.898, 11.727, 11.702], [9.368, 6.549, 7.541], [3.923, 12.867, 2.757], [11.82, 12.179, 5.058], [7.462, 9.186, 5.255], [9.41, 11.441, 12.996], [7.322, 4.599, 3.422], [8.04, 3.382, 9.13], [3.91, 10.344, 4.989], [8.859, 1.226, 2.859], [12.977, 7.904, 7.87], [0.338, 9.662, 5.086], [5.822, 5.517, 6.588], [5.943, 11.332, 14.061], [6.943, 12.936, 4.563], [5.541, 7.981, 2.188], [12.134, 14.21, 8.15], [9.819, 0.925, 13.639], [5.986, 11.727, 7.634], [10.906, 8.679, 4.803], [2.168, 5.758, 13.111], [13.894, 13.54, 14.167], [2.459, 7.342, 6.882], [10.509, 10.778, 8.229], [2.557, 11.726, 13.42], [5.82, 1.18, 7.011], [8.194, 8.068, 14.393], [0.992, 2.305, 11.889], [13.402, 4.684, 14.195], [0.198, 14.007, 3.454], [3.004, 3.159, 6.005], [0.294, 4.928, 7.632], [6.004, 0.414, 0.154], [4.6, 4.022, 0.939], [10.644, 8.118, 10.944], [13.136, 10.304, 2.189], [7.917, 11.086, 2.1], [1.022, 5.662, 3.886], [12.471, 1.916, 1.763], [1.309, 0.751, 8.313], [13.15, 1.968, 11.562], [3.063, 11.405, 9.68], [1.716, 8.119, 10.033], [4.011, 5.261, 9.831], [2.415, 1.014, 0.477], [9.163, 7.785, 2.064], [9.814, 4.284, 0.841], [14.409, 11.614, 7.705], [4.941, 1.507, 3.57], [10.383, 4.292, 11.736], [13.373, 10.265, 10.612], [2.206, 8.922, 1.827], [3.778, 0.21, 11.194], [11.328, 10.432, 13.916], [5.355, 8.601, 8.589], [0.149, 13.326, 10.983], [11.945, 5.375, 5.192], [4.461, 8.457, 12.119], [13.874, 2.503, 5.314], [13.604, 5.691, 10.816], [11.131, 13.185, 1.792], [7.15, 3.399, 12.775], [11.636, 3.55, 8.554], [8.818, 14.191, 7.783], [13.918, 8.326, 13.599], [9.204, 2.938, 5.885]], "Si": [[3.732, 12.458, 11.595], [5.227, 3.749, 3.148], [4.245, 4.825, 5.039], [12.677, 10.135, 4.432], [9.624, 4.239, 7.703], [12.222, 9.164, 12.237], [1.66, 12.555, 2.413], [12.627, 4.094, 12.131], [13.187, 14.235, 1.734], [6.084, 10.997, 5.467], [4.274, 0.398, 1.665], [6.394, 2.68, 0.328], [12.198, 12.08, 7.298], [4.349, 6.634, 7.979], [7.969, 1.819, 7.459], [10.508, 0.832, 1.349], [6.866, 13.636, 6.744], [1.0, 4.116, 5.616], [11.339, 7.149, 6.46], [3.075, 6.801, 11.29], [12.928, 4.024, 6.754], [3.766, 8.563, 3.506], [1.587, 0.542, 10.585], [7.445, 9.015, 2.975], [14.422, 6.234, 12.858], [11.803, 9.263, 9.321], [2.905, 6.681, 4.737], [9.347, 3.154, 13.415], [1.593, 13.371, 0.231], [3.725, 9.256, 10.113], [7.969, 10.379, 14.402], [0.828, 10.372, 2.936], [8.123, 3.154, 1.887], [14.25, 13.63, 8.76]]}}, "run_times": ["melt and quench on a learned NEP in LAMMPS, and an anneal on PET-MAD-S 1.6, 6 runs (100 atoms): 1,367 to 1,681 s each on 4 vCPUs (AMD EPYC).", "r²SCAN+rVV10 relaxation in VASP, 6 runs (100 atoms): 370 to 2,430 s each on 16 vCPUs (AMD EPYC).", "r²SCAN response to a field in VASP, 4 runs (100 atoms): 1,634 to 2,704 s each on 16 vCPUs (AMD EPYC).", "r²SCAN+rVV10 force constants in VASP, 4 runs (100 atoms): 497 to 1,230 s each on 16 vCPUs (AMD EPYC, Intel Xeon).", "r²SCAN+rVV10 elastic constants in VASP, with no result: 2,352 s on 16 vCPUs (Intel Xeon).", "HSE06 levels in VASP, 4 runs (100 atoms): 135 to 202 s each on 16 vCPUs (AMD EPYC, Intel Xeon).", "r²SCAN optical spectrum in VASP, 4 runs (100 atoms): 536 to 813 s each on 16 vCPUs (AMD EPYC).", "r²SCAN+rVV10 elastic constants in VASP, 5 runs (100 atoms): 710 to 1,580 s each on 16 vCPUs (AMD EPYC, Intel Xeon)."]}